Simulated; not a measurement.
{"formula": "CuCo2O4", "space_group": "Cm", "property": "orbital make-up of the electronic states", "method": {"name": "r²SCAN+U (U = 3 eV on Cu and 2.3 eV on Co), with Löwdin's projections of the states", "program": "our DFT code", "known_error": "In our tests on eleven compounds of Cr to Ni, VASP's U, which acts on other orbitals than our DFT code's, gave the d states 1 to 9 points more of the valence edge, in one made the lowest empty state another band's, and moved the d states' centre up by up to 0.4 eV and the anion's p down by up to 0.6 in the five where those were compared, while another choice of orbitals often changes a share by 10 to 60% of itself."}, "notes": ["Our DFT code projects the states on free atoms' orbitals, made orthogonal by Löwdin's method, and our own script averages over energy, so counts and shares are approximate.", "A shell's centre is the mean energy of the middle 80% of its filled states, over all its element's atoms, and its marks are the means around their 10% and 90% points. Its count includes its share of the bonds, so a formally empty shell has one too.", "What a shell has below the lowest energy that is counted, as in the 2s bands of N, O and F, is left out, so its count can be short.", "Energies are from the valence-band top, and states are counted down to −12 eV. A shell may have gaps between its marks, so its centre is a mean and needn't be a level. Weight in a distant band can pull a mark far out, and the centre too.", "The U lowers the filled states of the shell that it acts on and raises the empty ones, so these figures depend on its size.", "The shares of the highest filled and the lowest empty state are means over any states that are degenerate with them. Those within 0.3 eV can differ, since a flatter band nearby can outweigh that state.", "The rest of the states lies in shells that aren't named, such as most elements' outer s, or in no orbital, as between the atoms. Most metals' empty p shells aren't projected on, so their neighbours' counts and shares take in part of that weight.", "The remaining notes are on the crystal's structure and ground state.", "In our tests on ten oxides and oxychlorides of divalent Cu, the gap in r²SCAN with a U missed measured ones by 0.4 eV on average, and was from 1.0 too narrow to 0.4 too wide.", "r²SCAN+U can choose the wrong magnetic order, or give one to a crystal that really has none.", "Where Cu is beyond divalent, the gap and the moments can be false: r²SCAN with a U gave both to LaCuO₃, whose films are paramagnetic metals (Wang et al., arXiv:2504.07369, 2025).", "With a U, an order of the d orbitals can distort a crystal far more than it really does."], "caution": "The crystal's structure or ground state is in some doubt; see the notes after the results.", "values": {"filled_shells": {"Cu 3d": {"electrons_per_atom": 9.1, "centre_eV": -4.31, "lower_mark_eV": -6.6, "upper_mark_eV": -1.8}, "Co 3d": {"electrons_per_atom": 7.1, "centre_eV": -2.42, "lower_mark_eV": -5.5, "upper_mark_eV": -0.7}, "O 2p": {"electrons_per_atom": 5.0, "centre_eV": -3.82, "lower_mark_eV": -6.4, "upper_mark_eV": -1.0}}, "shares_within_0.3_eV_of_the_valence_band_top_percent": {"Co 3d": 46, "O 2p": 45, "Cu 3d": 7, "the rest": 2}, "shares_within_0.3_eV_of_the_conduction_band_bottom_percent": {"Cu 3d": 59, "O 2p": 28, "Co 3d": 9, "the rest": 5}, "shares_of_the_highest_filled_state_percent": {"O 2p": 56, "Co 3d": 32, "Cu 3d": 11, "the rest": 1}, "shares_of_the_lowest_empty_state_percent": {"Cu 3d": 60, "O 2p": 22, "Co 3d": 12, "the rest": 6}}, "structure": {"cell": {"a": 9.769, "b": 5.782, "c": 5.867, "beta": 126.47}, "sites": [["Cu", "2a", 0, 0, 0], ["Cu", "2a", 0.3644, 0, 0.1144], ["Co", "2a", 0.0012, 0, 0.4998], ["Co", "2a", 0.6266, 0, 0.8742], ["Co", "4b", 0.2509, 0.2507, 0.4989], ["O", "2a", 0.2469, 0, 0.7089], ["O", "2a", 0.2512, 0, 0.2884], ["O", "2a", 0.7532, 0, 0.7142], ["O", "2a", 0.7599, 0, 0.2898], ["O", "4b", 0.0077, 0.2201, 0.2652], ["O", "4b", 0.4916, 0.2788, 0.7327]], "relaxed_in": "r²SCAN+U (U = 3 eV on Cu and 2.3 eV on Co)", "starting_structure": "a calculated one from the Alexandria database"}, "ground_state": {"method": "r²SCAN+U", "program": "our DFT code", "energy_above_hull_meV_per_atom": 30, "magnetic_order": "antiferromagnetic"}, "notes_on_the_results": {"notes": ["The remaining notes are on the crystal's structure and ground state.", "The crystal's relaxation began in space group R3m with 14 atoms in the primitive cell, and didn't keep that symmetry.", "Another structure of this formula, one from the Materials Project in space group I4_1/amd, lies 28 meV per atom below the crystal.", "The electrons with a U may settle in several states, and this is the lowest that a search found in this cell."]}, "run_times": {"this_property": ["Our DFT code, r²SCAN+U single point with density of states (28 atoms, 100 k-points, 700-point k-mesh for the density of states, spin-polarised): 7.9 min on 16 vCPUs (AMD EPYC)."]}}